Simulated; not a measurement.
{"formula": "RbAuO2", "space_group": "Cmcm", "property": "dielectric response", "method": {"name": "r²SCAN perturbation theory, at 0 K", "program": "dft", "known_error": "In our tests against measurements, in r²SCAN, electronic permittivities under 5, in transition metals' compounds, were typically 10% off (4 crystals), and static ones under 20 were 4% off (85, mostly measured at room temperature)."}, "notes": ["The indices and the reflectance, at normal incidence, hold well below the gap and above the vibrations, and the polarisability is by Clausius and Mossotti's relation. A single permittivity is a mean over directions, and the single index and the reflectance follow from the mean electronic permittivity. The principal indices are listed lowest first, and the birefringence is their spread.", "Tensors have x along a and y in the plane of a and b, and a Born tensor is that of the atom at its site's listed position, with a row for each direction of the field.", "The listed frequencies are harmonic, at Γ and transverse, with each degenerate set given once. Stability away from Γ wasn't calculated.", "The values leave out spin–orbit coupling.", "The remaining notes are on the crystal's structure and ground state.", "In our tests on compounds of Rh, Ir, Pd, Pt or Au with oxygen or a halogen, the gap in r²SCAN was typically 30 to 50% narrower than HSE06's, which may itself be too wide."], "values": {"static_permittivity": 5.85, "electronic_permittivity": 3.35, "ionic_permittivity": 2.5, "refractive_index": 1.83, "principal_refractive_indices": [1.524, 1.701, 2.198], "birefringence": 0.674, "reflectance_below_the_gap": 0.086, "electronic_polarisability_Å3_per_formula_unit": 9.08, "static_permittivity_tensor": [[4.08, 0, 0], [0, 4.75, 0], [0, 0, 8.72]], "electronic_permittivity_tensor": [[2.32, 0, 0], [0, 2.89, 0], [0, 0, 4.83]], "born_charges_e": [{"site": "Rb", "mean": 1.25, "tensor": [[1.2, 0, 0], [0, 1.5, 0], [0, 0, 1.06]]}, {"site": "Au", "mean": 2.05, "tensor": [[-0.07, 0, 0], [0, 1.21, 0], [0, 0, 5.01]]}, {"site": "O", "mean": -1.65, "tensor": [[-0.57, 0, 0], [0, -1.35, -0.03], [0, 0.05, -3.03]]}], "infrared_active_frequencies_cm-1": [65, 87, 115, 286, 493, 550, 596, 605], "permittivity_that_each_adds": [0.49, 0.5, 0.5, 0.09, 0.03, 0.78, 0.1, 0.02], "other_optical_frequencies_cm-1": [67, 86, 95, 103, 108, 119, 154, 256, 280, 532, 548, 574, 583], "highest_polar_longitudinal_frequency_cm-1": 673}, "structure": {"cell": {"a": 4.674, "b": 12.279, "c": 6.034}, "sites": [["Rb", "4c", 0, 0.2, 0.25], ["Au", "4c", 0, 0.4975, 0.25], ["O", "8f", 0, 0.3921, -0.0048]], "relaxed_in": "r²SCAN", "starting_structure": "a measured one from the Crystallography Open Database"}, "ground_state": {"method": "r²SCAN", "program": "dft", "energy_above_hull_meV_per_atom": 0, "magnetic_order": "none"}, "notes_on_the_results": {"notes": ["Of the 2.50 that the ions add to the mean permittivity, 0.78 comes from the vibration at 550 cm⁻¹ (kinetic energy 88% O and 12% Au), 0.50 from that at 115 cm⁻¹ (73% Rb and 24% Au) and 0.50 from that at 87 cm⁻¹ (73% Rb and 26% Au). The lowest vibration that adds 0.1 or more is at 65 cm⁻¹ (73% Rb and 24% Au), and adds 0.49. The polar vibrations' mean frequency, weighted by what each adds and taken over inverse squares, is 106 cm⁻¹.", "The lowest optical vibration's kinetic energy is 73% Rb and 24% Au, and the highest one's 98% O.", "The structure's symmetry forbids piezoelectricity."]}, "run_times": {"this_property": ["r²SCAN DFPT Γ-point phonons, permittivity and Born charges with their ground state (8 atoms, 96 k-points, further k-points of its own for the field's response): 23 s on 16 vCPUs (Intel Xeon)."]}}